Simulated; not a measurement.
{"formula": "Ba3Sb2O6", "space_group": "C2/m", "property": "Mössbauer parameters", "of": {"nucleus": "121Sb"}, "method": {"name": "r²SCAN", "program": "dft", "known_error": "In our tests its isomer shifts missed 16 measured ones by 0.5 mm/s on average, and its quadrupole couplings missed 83 measured ones of various elements, three of them Sb's, by 10% in the median."}, "notes": ["The parameters are for atoms at rest. Velocities are for the γ ray of 37.13 keV. The coupling is eQVzz, for the ground level's tabulated quadrupole moment Q of −543 mb (Stone, IAEA, INDC(NDS)-0833, 2021).", "The isomer shift is against InSb, from the density at the nucleus by a straight line that is fitted to the measured shifts of 16 sites. In our tests that line put InSb itself at +0.47 mm/s, and not at zero. How well it ranks similar crystals hasn't been tested.", "Spin–orbit coupling is left out, which can move the gradients at and beside Sb. In our tests it moved some heavy elements' by next to nothing, and Bi's in Bi₂Se₃ by over half.", "The remaining notes are on the crystal's structure and ground state.", "The gap in r²SCAN is typically 20 to 30% too narrow, by our tests."], "caution": "The crystal's structure or ground state is in some doubt; see the notes after the results.", "structure": {"cell": {"a": 6.326, "b": 6.496, "c": 10.371, "beta": 104.54}, "sites": [["Ba", "2a", 0, 0, 0], ["Ba", "4i", 0.1782, 0, 0.3623], ["Sb", "4i", 0.3971, 0, 0.8126], ["O", "4i", 0.2745, 0, 0.6165], ["O", "8j", 0.1127, 0.2784, 0.8079]], "relaxed_in": "r²SCAN", "starting_structure": "a calculated one from the Alexandria database"}, "values": {"sites": {"Sb": {"isomer_shift_mm_per_s": -2.06, "quadrupole_coupling_mm_per_s": 14.99, "Vzz_1e21_V_per_m2": -34.2, "asymmetry": 0.03, "Vzz_axis": "at 46° to its shortest bond (to O)"}}}, "ground_state": {"method": "r²SCAN", "program": "dft", "energy_above_hull_meV_per_atom": 94, "magnetic_order": "none"}, "notes_on_the_results": {"notes": ["By Löwdin's projections, Sb's valence shell holds 1.48 s and 2.03 p electrons, of which the p orbital along the axis of Vzz holds 0.87 electrons, and the two across it 0.58 each on average. These counts move charge from anions to cations, so they compare only between sites with like neighbours, and to about 0.03 electron. In our tests such counts followed large changes of a gradient, but not always those of about 10%. In a few test crystals an s electron was worth about −19 mm/s of shift, and a p electron +1.", "The remaining notes are on the crystal's structure and ground state.", "The crystal lies 94 meV per atom above another structure of this formula, a measured one (COD 7222747) in space group P-1."]}, "run_times": {"this_property": ["r²SCAN single point with electric field gradients (11 atoms, 192 k-points): 12 s on 4 vCPUs (AMD EPYC).", "r²SCAN single point (11 atoms, 192 k-points): 20 s on 4 vCPUs (AMD EPYC).", "Together these used 2.1 vCPU-minutes."]}}